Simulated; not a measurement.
{"formula": "La2Ni4Cu5", "space_group": "Fmmm", "property": "Bader charges", "method": {"name": "r²SCAN, with Bader's analysis of the density", "program": "our DFT code", "known_error": "In our tests on over 100 crystals, our DFT code's and VASP's mean charges of an element differed by 0.01 e in the median, and by about 0.3 e at most, in perchlorates, where our DFT code's match a calculation with all the electrons."}, "notes": ["Sites are numbered by element in the order of the structure's list, and are given only where an element's atoms differ by 0.05 e or more.", "A Bader charge is not an oxidation state: in a salt it's usually smaller, and in an alloy it also counts how the atoms share the space.", "Our own script averages the atoms' charges, and gives any maximum of the density on a bond between two like atoms of a non-metal or metalloid to those atoms.", "Electrons between the atoms, as in an electride, count as an atom's unless the density has a maximum there."], "structure": {"cell": {"a": 4.917, "b": 8.799, "c": 15.903}, "sites": [["La", "8i", 0, 0, 0.3633], ["Ni", "16m", 0, 0.169, 0.125], ["Cu", "4a", 0, 0, 0], ["Cu", "8e", 0.25, 0.25, 0], ["Cu", "8f", 0.25, 0.25, 0.25]], "relaxed_in": "r²SCAN", "starting_structure": "a calculated one from the Alexandria database"}, "values": {"mean_charges_e": {"La": 1.44, "Ni": -0.39, "Cu": -0.26}, "charges_of_unlike_sites_e": {"Cu1": -0.23, "Cu2": -0.19, "Cu3": -0.36}, "mean_basin_volumes_Å3": {"La": 20.8, "Ni": 14.4, "Cu": 14.6}}, "ground_state": {"method": "r²SCAN", "program": "our DFT code", "energy_above_hull_meV_per_atom": 78, "magnetic_order": "none"}, "run_times": {"this_property": ["Our DFT code, r²SCAN single point with Bader charges (11 atoms, 480 k-points): 76 s on 4 vCPUs (Intel Xeon)."]}}